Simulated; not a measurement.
{"formula": "Li3PS4", "space_group": "Pmn2_1", "property": "refractive index and optical absorption", "method": {"name": "r²SCAN by independent particles, moved to HSE06's gap, without excitons, local fields, phonons or spin–orbit coupling", "program": "dft", "known_error": "In our tests on 54 crystals with direct gaps over 1.2 eV, it missed the refractive index measured below the gap by 3% on average, while Abbe numbers were about a quarter too high, and absorption near the edge was often only half the measured."}, "notes": ["The onsets share the error of HSE06's gap. In our tests on 150 semiconductors to which it gave 1 to 4 eV, HSE06 missed the measured gap by 0.3 eV on average, and was up to about 1 eV too narrow in ionic ones.", "Coordinates of k are in the reciprocal axes of the conventional cell.", "The remaining notes are on the crystal's structure and ground state.", "The gap in r²SCAN is typically 20 to 30% too narrow, by our tests."], "structure": {"cell": {"a": 7.732, "b": 6.578, "c": 6.188}, "sites": [["Li", "2a", 0, 0.1467, 0], ["Li", "4b", 0.2435, 0.3162, 0.4904], ["P", "2a", 0, 0.8181, 0.4898], ["S", "2a", 0, 0.1117, 0.6001], ["S", "2a", 0, 0.8096, 0.1583], ["S", "4b", 0.2177, 0.6727, 0.5993]], "relaxed_in": "r²SCAN", "starting_structure": "a calculated one from the Materials Cloud three-dimensional crystals database, as copied in the data set Massive Atomic Diversity"}, "values": {"refractive_index_at_long_wavelengths": 2.03, "electronic_permittivity": 4.11, "refractive_index_at_589_nm": 2.09, "refractive_index_at_589_nm_by_polarisation": {"along a": 2.08, "along b": 2.09, "along c": 2.09}, "birefringence_at_long_wavelengths": 0.009, "birefringence_at_589_nm": 0.009, "abbe_number": 24, "onset_of_direct_absorption_at_1_per_μm_eV": 4.23, "onset_above_band_gap_eV": 0.3, "onset_of_direct_absorption_at_10_per_μm_eV": 5.11, "direct_absorption_at_589_nm_per_μm": 0, "efficiency_of_an_ideal_solar_cell_0.5_μm_thick_by_direct_absorption_percent": 0.0}, "ground_state": {"method": "r²SCAN", "program": "dft", "energy_above_hull_meV_per_atom": 0, "magnetic_order": "none"}, "notes_on_the_results": {"notes": ["Every transition is moved up by 0.76 eV, which makes the least direct gap 3.93 eV, as in HSE06. That is also its band gap.", "The transition across r²SCAN's least direct gap, at the zone-boundary point k = (0, 0.5, 0), is forbidden or nearly so: its Kane energy 2|p|²/m is under 0.01 eV. The first transition at that point whose mean Kane energy is 1 eV or more lies 1.68 eV higher.", "Some polarisation reaches 1 per μm at 4.18 eV, and at 4.34 eV all of them do, a spread of 0.16 eV. By axis, it is first reached at 4.18 eV along a, 4.23 eV along b and 4.34 eV along c.", "Up to 11 eV, the mean ε₂, smoothed, has peaks of 6.1 at 6.3 eV, 8.1 at 8.9 eV and 7.5 at 10.1 eV."]}, "run_times": {"this_property": ["HSE06 single point with band energies (16 atoms, 3×3×3 k-mesh, bands at 10 k-points): 15 s on 16 vCPUs (AMD EPYC).", "r²SCAN single point with independent-particle optics, 2 runs (16 atoms, 54 k-points): 14 s (1 k-point for the optics, 29 empty bands) and 77 s (61 empty bands) on 4 vCPUs (AMD EPYC).", "Together these used 10 vCPU-minutes."]}}